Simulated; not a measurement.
{"formula": "Ba3Ag2S4", "space_group": "C2/m", "property": "relaxed structure and formation energy", "method": {"name": "r²SCAN+rVV10", "program": "dft", "known_error": "On compounds with a large volume per atom in our tests, it missed measured formation enthalpies by 0.06 eV per atom and volumes by 1.7% on average. Its competing phases and elements may have used any of our builds. Put on one zero, their energies agreed within 0.13 meV per atom in nine of ten, but about one magnetic run in fifty ended in another state."}, "notes": ["A learned potential took the relaxation's first steps, and DFT finished it. No distortion of lower symmetry was looked for, except any that an order of spins or orbitals brings, so the crystal may be unstable against one.", "The hull is built from a list of measured and predicted phases of these elements, in the same method. Most of those were relaxed by a learned potential and then loosely by DFT, which in a few left the potential's cell as it was.", "In our tests the cohesive energies of 22 transition metals missed by 0.4 eV per atom on average, and a compound carries its elements' errors in proportion.", "A label such as Ba1 counts that element's sites, in the structure's order.", "The formation energy is relative to fcc Ag, bcc Ba and orthorhombic S₈.", "Our list of phases has no other structure of this formula, so none was compared.", "r²SCAN+rVV10 puts Cu's and Ag's filled d levels too high, so such a compound's gap is typically 0.6 to 1.1 eV too narrow, and can close."], "structure": {"cell": {"a": 14.461, "b": 4.246, "c": 9.272, "beta": 124.04}, "sites": [["Ag", "4i", 0.3161, 0, 0.625], ["Ba", "2a", 0, 0, 0], ["Ba", "4i", 0.3662, 0, 0.278], ["S", "4i", 0.0833, 0, 0.4015], ["S", "4i", 0.32, 0, 0.9065]], "relaxed_in": "r²SCAN+rVV10", "before_relaxation": {"source": "a calculated one from the Alexandria database", "space_group": "C2/m", "cell": {"a": 14.66, "b": 4.302, "c": 9.381, "beta": 123.82}, "sites": [["Ag", "4i", 0.3182, 0, 0.6269], ["Ba", "2a", 0, 0, 0], ["Ba", "4i", 0.3631, 0, 0.2753], ["S", "4i", 0.084, 0, 0.4025], ["S", "4i", 0.321, 0, 0.9071]]}}, "values": {"formation_energy_eV_per_atom": -1.672, "energy_above_hull_meV_per_atom": 10, "cohesive_energy_eV_per_atom": 4.49, "band_gap_eV": 2.1, "gap_is_direct": true, "least_direct_gap_eV": 2.1, "density_g_per_cm3": 5.32, "volume_Å3_per_atom": 26.21, "magnetic_order": "none", "dimensions_of_bonding": 3, "is_polar": false, "nearest_neighbours_Å": {"Ag–S": 2.58, "Ba–S": 3.08}, "neighbours": {"Ag": "4 S (1 at 2.58, 2 at 2.66 and 1 at 2.80 Å) and 2 Ag at 2.93 Å [AgS₄ tetrahedron, angles 95 to 115°]", "Ba1": "6 S (4 at 3.08 and 2 at 3.21 Å) [BaS₆ octahedron]", "Ba2": "7 S at 3.09 to 3.41 Å", "S1": "3 Ag (2 at 2.66 and 1 at 2.80 Å) and 5 Ba (1 at 3.21, 2 at 3.38 and 2 at 3.41 Å)", "S2": "1 Ag at 2.58 Å and 5 Ba (2 at 3.08, 2 at 3.09 and 1 at 3.12 Å)"}, "shortest_distances_of_other_pairs_Å": {"Ag–Ba": 3.65, "Ba–Ba": 3.75}, "lowest_mixture_of_other_formulas": [{"formula": "BaAg2S2", "space_group": "R-3", "share_of_atoms": 0.556, "formation_energy_eV_per_atom": -1.068, "structure_is_from": "our own calculations"}, {"formula": "BaS", "space_group": "Fm-3m", "share_of_atoms": 0.444, "formation_energy_eV_per_atom": -2.448, "structure_is_from": "the Materials Project"}], "energy_above_that_mixture_meV_per_atom": 10}, "notes_on_the_results": {"notes": ["Through its 4 S, Ag shares edges with 2 Ag and 6 Ba, and corners with 2 Ag (Ag–S–Ag 106°) and 8 Ba. Through its 6 S, Ba1 shares edges with 4 Ag and 8 Ba, and corners with 2 Ag and 8 Ba (Ba–S–Ba 141 to 165°). Through its 7 S, Ba2 shares faces with 3 Ba, edges with 4 Ag and 7 Ba, and corners with 7 Ag and 4 Ba.", "The BaAg₂S₂ in the mixture lies 15 meV per atom below a measured form, which is in space group P-3m1 (COD 1509711).", "The relaxed crystal is itself among the listed phases, one from Alexandria.", "No moments survive from a start with parallel spins.", "The band gap is direct, at Γ."]}, "run_times": {"relaxation_and_ground_state": ["The learned potential PET-MAD, first guess at the structure, which DFT may not use (9 atoms): 9 s on 4 vCPUs (Intel Xeon).", "r²SCAN+rVV10 single point (9 atoms, 48 k-points, spin-polarised): 10 s on 4 vCPUs (AMD EPYC).", "r²SCAN+rVV10 single point (9 atoms, 189 k-points): 8 s on 16 vCPUs (AMD EPYC).", "r²SCAN+rVV10 relaxation (9 atoms, 48 k-points, 5 steps): 7 s on 16 vCPUs (AMD EPYC).", "r²SCAN+rVV10 single point with band energies (9 atoms, 48 k-points, bands at 89 k-points): 5 s on 16 vCPUs (AMD EPYC).", "r²SCAN+rVV10 single point with band energies, 2 runs (9 atoms, 48 k-points): 8 s (bands at 15 k-points) and 9 s (bands at 10 k-points) on 4 vCPUs (AMD EPYC).", "Together these used 7.7 vCPU-minutes."]}}